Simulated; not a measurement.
{"formula": "La3PtAl3Ge2", "space_group": "P-62m", "property": "orbital make-up of the electronic states", "method": {"name": "r²SCAN, with Löwdin's projections of the states", "program": "our DFT code", "known_error": "In our tests on 61 crystals, our DFT code and VASP agreed within 0.05 eV on a centre and 1 point on a share nine times in ten, but another choice of orbitals often changes a share by 10 to 60% of itself, and typically moves a centre by 0.1 eV, or by 0.3 for an early metal's d and 0.7 for a metal's p."}, "notes": ["Our DFT code projects the states on free atoms' orbitals, made orthogonal by Löwdin's method, and our own script averages over energy, so counts and shares are approximate.", "A shell's centre is the mean energy of the middle 80% of its filled states, over all its element's atoms, and its marks are the means around their 10% and 90% points. Its count includes its share of the bonds, so a formally empty shell has one too.", "Energies are from the Fermi level, and states are counted down to −12 eV, or −17 for La 5d, Al 3p, Ge 4s and Ge 4p. A shell may have gaps between its marks, so its centre is a mean and needn't be a level. Weight in a distant band can pull a mark far out, and the centre too.", "Densities of states are of both spins, and are converged to about 5%, except beside narrow peaks and in dips. Those at the Fermi level are averaged over about 0.1 eV, so beside a steep edge they take in its tail.", "The rest of the states lies in shells that aren't named, such as most elements' outer s, or in no orbital, as between the atoms. Most metals' empty p shells aren't projected on, so their neighbours' counts and shares take in part of that weight.", "The d shell of La is wide enough to take in part of the neighbours' states, so its weight in the filled states and at the Fermi level can be too high.", "The f shell of La is empty in the free atom, so its count is mixed in from other states, and its weight in the filled states and at the Fermi level depends much on the projection.", "These states are calculated without spin–orbit coupling, which would split Pt 5d."], "structure": {"cell": {"a": 7.339, "c": 4.389}, "sites": [["La", "3f", 0.4136, 0, 0], ["Pt", "1a", 0, 0, 0], ["Al", "3g", 0.7812, 0, 0.5], ["Ge", "2d", "1/3", "2/3", 0.5]], "relaxed_in": "r²SCAN", "starting_structure": "a calculated one from the Alexandria database"}, "values": {"filled_shells": {"La 5d": {"electrons_per_atom": 2.2, "centre_eV": -2.55, "lower_mark_eV": -7.1, "upper_mark_eV": -0.4}, "La 4f": {"electrons_per_atom": 0.2, "centre_eV": -1.96, "lower_mark_eV": -5.0, "upper_mark_eV": -0.2}, "Pt 5d": {"electrons_per_atom": 8.9, "centre_eV": -4.08, "lower_mark_eV": -5.4, "upper_mark_eV": -2.8}, "Al 3p": {"electrons_per_atom": 2.0, "centre_eV": -3.19, "lower_mark_eV": -7.6, "upper_mark_eV": -0.7}, "Ge 4s": {"electrons_per_atom": 1.3, "centre_eV": -8.47, "lower_mark_eV": -9.1, "upper_mark_eV": -5.5}, "Ge 4p": {"electrons_per_atom": 2.8, "centre_eV": -2.36, "lower_mark_eV": -4.6, "upper_mark_eV": -1.1}}, "states_at_the_fermi_level_per_eV_per_atom": 0.53, "mean_states_per_eV_per_atom_in_ranges_from_the_fermi_level": {"−1.5 to 0 eV": 0.45, "−0.3 to 0 eV": 0.47, "0 to 0.3 eV": 0.47, "0 to 1.5 eV": 0.68}, "shares_at_the_fermi_level_percent": {"La 5d": 41, "Al 3p": 23, "Pt 5d": 11, "Ge 4p": 7, "La 4f": 6, "Ge 4s": 2, "the rest": 11}, "states_at_the_fermi_level_per_eV_per_atom_of_its_element": {"La 5d": 0.65, "La 4f": 0.091, "Pt 5d": 0.51, "Al 3p": 0.38, "Ge 4s": 0.054, "Ge 4p": 0.16}}, "ground_state": {"method": "r²SCAN", "program": "our DFT code", "energy_above_hull_meV_per_atom": 61, "magnetic_order": "none"}, "notes_on_the_results": {"notes": ["Within 1.5 eV of the Fermi level the density of states, per eV and atom and averaged over about 0.1 eV, is highest (1.37) at +1.20 eV. Within 1.5 eV of the Fermi level it is lowest (0.18) at −0.60 eV."]}, "run_times": {"this_property": ["Our DFT code, r²SCAN single point with density of states (9 atoms, 288 k-points, 1,815-point k-mesh for the density of states): 26 s on 16 vCPUs (AMD EPYC)."]}}